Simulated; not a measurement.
{"formula": "Ag6(AsF6)F6", "space_group": "R-3", "property": "magnetic moments under pressure", "method": {"name": "r²SCAN, from cells of slightly less and more volume with the shape and atoms relaxed, at 0 K", "program": "dft", "known_error": "In our tests of r²SCAN on three strongly magnetic metals, the net moment's fall with pressure was within 12% of the measured one in two of them, but three times too small in YFe₂, and in 29 crystals whose d ln m/d ln V was 1 or more, another meta-GGA found no magnetic order in half, and typically differed by a factor of two in the rest."}, "notes": ["The remaining notes are on the crystal's structure and ground state.", "Without a U, r²SCAN can turn an insulating oxide or halide with moments into a metal.", "r²SCAN can give a metal moments that are too large, or that the real one lacks, and can choose the wrong order."], "caution": "Some of these results are doubtful; see the notes after them.", "values": {"log_moment_slope_with_log_volume": -0.03, "hydrostatic_bulk_modulus_GPa": 43.7}, "structure": {"cell": {"a": 10.173, "c": 9.873}, "sites": [["Ag", "18f", 0.0333, 0.2406, 0.6414], ["As", "3a", 0, 0, 0], ["F", "18f", 0.0171, 0.2323, 0.3939], ["F", "18f", 0.0594, 0.1603, 0.8982]], "relaxed_in": "r²SCAN", "starting_structure": "a calculated one from the Open Quantum Materials Database"}, "ground_state": {"method": "r²SCAN", "program": "dft", "energy_above_hull_meV_per_atom": 32, "magnetic_order": "ferromagnetic", "kind_of_order_is_decided_in_this_method": false}, "notes_on_the_results": {"notes": ["With 2% less and more volume (steps of 0.02 in ln V), and the shape and atoms relaxed, in the same magnetic order, the pressure changes by +0.93 and −0.82 GPa, which is a bulk modulus of 43.7 GPa. Each 1% of volume changes a by 0.21% and c by 0.57%.", "The integral of the spin density's size, which is 0.06 μB per atom, changes by +0.05% when squeezed and by −0.05% when stretched, so d ln m/d ln V is −0.03. The net moment doesn't change.", "Its elastic constants didn't settle whether the structure is mechanically stable, and these results are for it with its symmetry kept.", "The remaining notes are on the crystal's structure and ground state.", "The magnetic order is undecided, since a rougher run with opposed spins, which are slight within the atomic spheres, ended near or below parallel spins and wasn't followed up.", "The ground state's Fermi level lies about 0.2 eV below a gap of about 1.2 eV, with 1 hole between them for every 19 atoms."]}, "run_times": {"this_property": ["r²SCAN relaxation in a fixed cell, 5 runs (19 atoms, 320 k-points, spin-polarised): from 23 s (1 step) to 75 s (6 steps) on 16 vCPUs (AMD EPYC), summing to 4.4 min."]}}